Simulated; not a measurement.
{"formula": "HfPdPtCu", "space_group": "I-4m2", "property": "plasma frequency and Fermi velocity", "method": {"name": "r²SCAN", "program": "The DFT code and BoltzTraP2 26.3.1", "known_error": "In our tests on 28 metals, its plasma frequencies missed the measured ones by 13% in the median and were mostly too high, most of all in the magnets Fe and FeSn, at 1.7 and 2.6 times the measured."}, "notes": ["BoltzTraP2 interpolated the bands from 301 irreducible k-points. The sums over the Fermi surface are at 300 K, without spin–orbit coupling. The plasma frequency is Drude's, unscreened. All electrons are taken to have one mean free path λ, which isn't calculated. Correlations that make electrons heavier are left out."], "values": {"plasma_frequency_eV": 4.8, "rms_fermi_velocity_1e5_m_per_s": 6.25, "resistivity_times_mean_free_path_1e-16_ohm_m2": 14.1, "lowest_plasma_frequency_eV": 4.18, "highest_plasma_frequency_eV": 5.86, "resistivity_times_mean_free_path_along_best_axis_1e-16_ohm_m2": 9.28, "resistivity_times_mean_free_path_along_worst_axis_1e-16_ohm_m2": 19.0}, "structure": {"cell": {"a": 3.991, "c": 7.715}, "sites": [["Hf", "2a", 0, 0, 0], ["Pd", "2c", 0, 0.5, 0.25], ["Pt", "2d", 0, 0.5, 0.75], ["Cu", "2b", 0, 0, 0.5]], "relaxed_in": "r²SCAN", "starting_structure": "a calculated one from the Open Quantum Materials Database"}, "ground_state": {"method": "r²SCAN", "program": "dft", "energy_above_hull_meV_per_atom": 15, "magnetic_order": "none"}, "notes_on_the_results": {"notes": ["The plasma frequency is 4.18 eV in the ab plane and 5.86 along c, with a root mean square of 4.80. On their own k-mesh, these sums have 0.35 states per eV and atom at the Fermi level.", "The resistivity times λ is 19.0 × 10⁻¹⁶ Ω m² in the ab plane and 9.28 along c, with a harmonic mean of 14.1."]}, "run_times": {"this_property": ["r²SCAN single point with band energies, 3 runs (4 atoms, 800 k-points): from 7 s (bands at 114 k-points) to 33 s (bands at 320 k-points) on 4 vCPUs, summing to 51 s.", "BoltzTraP2, band interpolation and Boltzmann transport, 2 runs (4 atoms, 3 bands): 8 s (114 irreducible k-points) and 9 s (301 irreducible k-points) on 4 vCPUs (AMD EPYC).", "Together these used 4.5 vCPU-minutes."]}}